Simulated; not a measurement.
{"formula": "Ca2SiO4", "space_group": "Pnma", "property": "surface energy and band edges", "of": {"face": "(1 0 0)", "termination": "Ca, with 2 O at 0.64 Å beneath it as cut"}, "method": {"name": "r²SCAN on a slab, with HSE06 for the band edges that are marked so", "program": "dft", "known_error": "In our tests on ten faces, ionisation energies were on average 0.4 eV off in HSE06 and 0.8 in r²SCAN, and up to 1.1 and 1.7 too low (MgO), and seven faces' affinities 0.3 and 0.4 eV off on average, and up to 0.9 and 1.2; the surface energy is untested."}, "notes": ["The band edges are the crystal's own, and leave out the face's states in the gap.", "The cut breaks 17.5 Ca–O (2.43 to 2.44 Å) bonds per nm², for the two new faces together.", "The slab is bare and stoichiometric. A learned potential (PET-OMat) chose its cut and starting positions, from which r²SCAN relaxed it, with its middle held. A reconstruction may have been missed.", "The remaining notes are on the crystal's structure and ground state.", "The gap in r²SCAN is typically 20 to 30% too narrow, by our tests."], "values": {"surface_energy_J_per_m2": 1.09, "ionisation_energy_eV": 4.76, "electron_affinity_eV": -0.04, "ionisation_energy_hse06_eV": 5.5, "electron_affinity_hse06_eV": -0.43, "gap_at_face_eV": 3.64, "filled_surface_states_above_valence_top_eV": 0.25, "empty_surface_states_below_conduction_bottom_eV": 0.91, "tensile_surface_stress_averaged_over_directions_N_per_m": -1.2, "outer_atoms_move_out_from_slab_middle_A": {"Ca": -0.34}}, "structure": {"cell": {"a": 11.208, "b": 6.747, "c": 5.075}, "sites": [["Ca", "4a", 0, 0, 0], ["Ca", "4c", 0.2193, 0.25, 0.4904], ["Si", "4c", 0.4036, 0.25, 0.9272], ["O", "4c", 0.0391, 0.25, 0.7027], ["O", "4c", 0.4073, 0.25, 0.2475], ["O", "8d", 0.1623, 0.5555, 0.297]], "relaxed_in": "r²SCAN", "starting_structure": "a measured one from the Crystallography Open Database", "slab": {"atoms": 56, "thickness_A": 22.4, "surface_cell": {"a": 5.08, "b": 6.75, "gamma": 90.0}}}, "ground_state": {"method": "r²SCAN", "program": "dft", "energy_above_hull_meV_per_atom": 0, "magnetic_order": "none"}, "run_times": {"this_property": ["The learned potential PET-OMat, first guess at the structure, which DFT may not use (28 atoms): 11 s on 4 vCPUs (Intel Xeon).", "The learned potential PET-OMat, screening and relaxations of candidate slabs, 3 runs (at most 128 atoms): from 2.4 min (1 face) to 7.5 min (13 faces) on 16 vCPUs (Intel Xeon), summing to 12 min.", "r²SCAN relaxation in a fixed cell, 5 runs (cell with vacuum): from 73 s (28 atoms, 12 k-points, 6 steps) to 22 min (56 atoms, 8 k-points, 22 steps) on 16 vCPUs (AMD EPYC), summing to 35 min.", "r²SCAN single point, 5 runs (28 atoms): from 8 s (36 k-points) to 18 s (12 k-points, cell with vacuum) on 4 vCPUs (AMD EPYC), summing to 63 s.", "r²SCAN single point, 5 runs (cell with vacuum): from 19 s (56 atoms, 12 k-points) to 1.7 min (56 atoms, 8 k-points) on 16 vCPUs, summing to 4.2 min.", "r²SCAN single point with band energies, 2 runs (cell with vacuum): 60 s (56 atoms, 12 k-points, bands at 22 k-points) and 3.9 min (84 atoms, 8 k-points, bands at 18 k-points) on 16 vCPUs (AMD EPYC).", "r²SCAN single point with band energies, 2 runs (28 atoms, bands at 1 k-point): 8 s (18 k-points) and 8 s (16 k-points) on 4 vCPUs (AMD EPYC).", "HSE06 single point with band energies (28 atoms, 18 k-points, bands at 2 k-points): 79 s on 16 vCPUs (AMD EPYC).", "HSE06 single point, 2 runs (6 k-points, cell with vacuum): 1.7 min (28 atoms) and 11 min (56 atoms) on 16 vCPUs (AMD EPYC).", "Together these used 19 vCPU-hours.", "These runs were for 3 cuts of its faces together."]}}